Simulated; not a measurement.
{"film": "amorphous In–Ga–Zn oxide (In:Ga:Zn = 2:1:3)", "defect": "one added H", "method": "Plane-wave PAW DFT in VASP 6.6.1, with the potentials In_d, Ga_d_GW, Zn, O and H, at 450 eV, in a periodic amorphous cell of about 72 metal atoms, made self-consistent at the one k-point (¼, ¼, ¼). Each run begins with a rough one in PBEsol, which in a charged cell gives a BRMIX warning, as it starts from neutral atoms. Every run is a single point at a structure that r²SCAN relaxed in our DFT code, in a cell that a learned potential had quenched. A defect's structure is a minimum from a search about one site. It needn't be the lowest there, nor its charge the stable one. The cell has one defect for about 100 O, and a uniform background cancels any charge. Its O are matched to the perfect film's by the least movement, which also names any vacant site, and a distance from the defect is from the nearest of that site and its H. r²SCAN and LAK are meta-GGAs, and HSE06 is a screened hybrid. A shift is a core electron's binding energy, as XPS sees it, less its element's mean in the perfect cell. An initial-state shift has no hole, and is that of the depth of r²SCAN's 1s level, for the metals too. A shift with the hole comes from the cost in total energy of taking an electron from one atom's O 1s, In 3d, Ga 2p or Zn 2p shell and out of the cell, while the valence electrons relax, without spin, and the atoms and the other core electrons are held. That cost less the 1s level's depth is set against its mean over eight O, or two atoms of that metal, drawn at random from the perfect cell, and the difference is added to the initial-state shift. A defect's cell is aligned with the perfect one on the levels of the half of the atoms that lie furthest from the defect. The atoms described are any hydroxyl's O, the nearest metal to any H on metal and, where electrons are trapped, the nearby metal or pair of metals whose spheres gain most s electrons in r²SCAN. Beside an H, those must also match the metals that hold the electrons in our DFT code. If that leaves no O or no metal, the most changed one is added, which is that within 4 Å whose 1s level the defect moves most, up or down. In, Ga and Zn count as bonded to O within 2.65, 2.35 and 2.5 Å, and to H within 2.45, 2.2 and 2.25, and H to O within 1.3.", "film's_making": "The film is modelled by 7 cubic, periodic and stoichiometric cells of 162 atoms, with no surface and no hydrogen of their own. A learned potential cooled each from a melt, at 10 K/ps from 1,900 to 700 K, at no pressure. 3 more of this film's cells were dropped for beginning to crystallise. r²SCAN relaxed the cells to zero pressure, though a cube keeps a shear stress of about 1 GPa, and aged them: it put a vacancy (neutral, and +2) or a proton at each O, or a hydride beside each metal atom, relaxed, undid that and relaxed again, and kept any form that was over 0.04 eV lower with no O–O or metal–metal bond. A wider search can still find lower ones. A sputtered or ALD film isn't made so, and its structure may differ.", "known_errors": "An initial-state shift can have the wrong sign beside a defect: in our first 450 or so defects, r²SCAN's hole added 0.4 to 1.0 eV at a hydroxyl, and took 0.3 to 1.0 eV from a metal with trapped electrons, 0.2 ± 0.1 from a hydride's metal and 0.1 ± 0.2 from an O beside a vacancy. Beside a charged defect that was alone, with no free carriers, the shifts would be roughly 0.2 eV higher for each positive charge and lower for each negative one, which can be 100% of them, and that isn't added. The few drawn atoms leave the zero of the shifts with a hole unsure by about 0.04 eV, or 8% of a shift of 0.5 eV. In five defects' cells, a cutoff of 600 eV or four k-points moved r²SCAN's shifts by at most 0.01 eV, or 2% of their mean size. Between gases, such shifts were within about 5% of those of PySCF with all electrons, though each metal had only two or three gases. No larger cell was tried, and no second code has repeated a film.", "lab_check": "Against hydroxyls' measured O 1s shifts in eight crystalline hydroxides and oxyhydroxides, r²SCAN's were 14% (0.16 eV) off on average, mostly too small, which passes our bar of 25%. LAK's and HSE06's were 12% off. In amorphous InGaZnO₄, ZnGa₂O₄ and ZnAl₂O₄, seven separations of O 1s from a metal's line, less the same in that metal's own oxide, were 92% (0.23 eV) off in r²SCAN, which misses that bar, though the sources themselves scatter by 0.1 to 0.3 eV. The shifts of metal–metal bonds in GaSe and InSe had the right sign and were 33% too small, but are too few for a test. No shift at a vacancy or a hydride was checked.", "series": "XPS shifts: added H atoms in amorphous In–Ga–Zn oxide (In:Ga:Zn = 2:1:3)", "cell": {"name": "cell 4, site 155", "atoms_with_no_defect": "In24 Ga12 Zn36 O90", "side_Å": 12.63, "film's_density_g/cm³": 6.06}, "charge": "+1", "hydrogen_is": "a hydroxyl", "atoms_within_4_Å_of_the_defect_or_described_below,_by_their_numbers_in_this_cell,_xyz_in_Å": "H 162: 0.00 0.00 0.00; O 155: 0.44 0.88 0.19; O 98: -0.93 -1.31 -0.29; O 139: 0.99 -0.79 -2.19; In 11: -2.54 0.18 -0.12; In 19: 0.20 0.96 2.37; Ga 34: 0.51 -2.27 -1.16; Zn 40: -0.81 2.42 -0.89; In 1: 2.41 0.52 -1.13; O 82: 0.19 -1.30 2.42; O 96: -1.70 0.95 -2.12; Zn 48: 0.03 0.77 -2.93; O 160: -2.23 2.14 0.51; In 5: -1.73 -2.29 1.43; O 95: 1.64 -2.79 0.30; O 116: 3.37 -0.47 0.52; In 7: 2.34 -1.74 2.06; O 97: 1.68 1.86 -2.61; O 83: -3.15 -0.77 1.61; O 72: 2.29 0.58 2.81; O 121: 3.05 2.20 0.13; O 104: 0.57 3.75 -0.87; O 140: -1.58 1.16 3.37; Zn 67: 1.58 3.50 0.77; O 125: 0.50 3.16 2.39", "atoms": [{"line": "O 1s of atom 155", "is": "a hydroxyl's O", "neighbours_(and_how_many_O_each_metal_has)": "In at 2.20 Å (5 O), Zn at 2.26 Å (5 O), In at 2.40 Å (6 O); H at 1.005 Å", "from_the_defect_Å": 1.0, "in_the_perfect_film": "Zn at 2.02 Å (5 O), In at 2.10 Å (5 O), In at 2.23 Å (6 O)", "moved_from_there_Å": 0.26, "initial-state_shift_in_r²SCAN_eV": 0.82, "of_which_the_change_from_the_perfect_film_eV": 1.14, "shift_with_the_hole_eV": {"r²SCAN": 1.28, "LAK": 1.46, "HSE06": 1.31}}, {"line": "In 3d of atom 19", "is": "the most changed metal within 4 Å", "neighbours": "O at 2.05, 2.17, 2.20, 2.22 and 2.26 Å; nearest metal Zn at 3.29 Å", "from_the_defect_Å": 2.57, "in_the_perfect_film": "O at 2.06, 2.10, 2.19, 2.28 and 2.30 Å; nearest metal Zn at 3.19 Å", "moved_from_there_Å": 0.17, "initial-state_shift_in_r²SCAN_eV": 0.43, "of_which_the_change_from_the_perfect_film_eV": 0.25, "shift_with_the_hole_eV": {"r²SCAN": 0.34, "LAK": 0.41, "HSE06": 0.37}}], "other_atoms_within_4_Å": {"columns": "the atom (and its neighbours), its distance from the defect in Å, its initial-state shift in r²SCAN, and the change in that from the perfect film, in eV", "rows": ["O 98 (In2Ga) 1.63 0.00 0.38", "O 139 (In2GaZn) 2.53 0.51 0.08", "In 11 (5 O) 2.55 0.33 0.21", "Ga 34 (5 O) 2.60 0.20 0.13", "Zn 40 (5 O) 2.71 0.64 0.23", "In 1 (6 O) 2.71 0.30 0.13", "O 82 (In3Ga) 2.75 0.20 0.05", "O 96 (InZn4) 2.88 0.91 0.14", "Zn 48 (4 O) 3.03 0.30 0.03", "O 160 (In2Zn2) 3.13 0.50 0.16", "In 5 (6 O) 3.20 -0.16 0.09", "O 95 (InGa2Zn) 3.25 0.66 -0.01", "O 116 (In2GaZn) 3.44 0.12 0.11", "In 7 (6 O) 3.57 0.22 0.03", "O 97 (In2GaZn) 3.62 -0.05 -0.10", "O 83 (In3) 3.62 -0.29 0.11", "O 72 (In3Ga) 3.67 0.41 0.10", "O 121 (InGaZn2) 3.76 0.61 0.11", "O 104 (InGaZn2) 3.90 0.41 0.20", "O 140 (InZn2) 3.90 -0.34 0.10", "Zn 67 (4 O) 3.92 -0.08 0.12", "O 125 (In3Zn) 4.00 0.33 0.19"]}, "initial-state_shifts_in_r²SCAN_of_the_cell's_89_O_other_than_a_hydroxyl's": {"mean_change_from_the_perfect_film_of_the_14_within_4_Å_eV": 0.12, "greatest_eV": {"here": 0.91, "at_the_same_sites_in_the_perfect_film": 0.77}, "number_over_+0.8_eV": {"here": 2, "at_the_same_sites_in_the_perfect_film": 0}}, "rough_addition_to_the_shifts_beside_the_defect_if_it_were_alone,_with_no_background_or_free_carriers,_as_a_point_charge_in_the_film's_calculated_static_permittivity_eV": 0.18, "mean_seconds_for_one_hole_on_16_vCPUs,_with_the_last_two_starting_from_r²SCAN's_orbitals": {"the start in PBEsol": 420, "r²SCAN": 492, "LAK": 596, "HSE06": 3581}, "run_times": ["r²SCAN ground state, with core levels and field gradients, in VASP, 2 runs (162 to 163 atoms): 672 to 761 s each on 16 vCPUs (AMD EPYC, Intel Xeon).", "single points with a core hole in r²SCAN, then LAK, then HSE06, in VASP, 2 runs (163 atoms): 4,366 to 5,818 s each on 16 vCPUs (AMD EPYC).", "LAK ground state, with core levels and field gradients, in VASP (163 atoms): 549 s on 16 vCPUs (Intel Xeon).", "HSE06 ground state, with core levels and field gradients, in VASP (163 atoms): 2,487 s on 16 vCPUs (AMD EPYC)."]}